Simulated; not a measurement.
{"formula": "CuCoTeO6", "space_group": "Pc", "property": "effective masses", "method": {"name": "r²SCAN+U without spin–orbit coupling or phonons, as the bare bands' conductivity masses, averaged over each edge's carriers at 300 K", "program": "The DFT code and BoltzTraP2 26.3.1"}, "notes": ["A carrier's mass is the harmonic mean over directions.", "The distance to the next band is the least at one k-point, among the states within 0.1 eV of the edge.", "The moments are held in their order, which a real crystal may have lost at 300 K. Another order, even of nearly the same energy, can halve or double a heavy mass.", "These masses can depend strongly on the U, and with the same U two codes differed by a quarter in one of our tests. Real carriers in such a crystal may hop as small polarons, which are left out.", "The remaining notes are on the crystal's structure and ground state.", "r²SCAN binds monovalent Cu in oxides too weakly against divalent Cu and the metal, by about 0.1 eV for each Cu atom in our test against measurement. So it makes Cu₂O unstable against CuO and Cu, though the real one is stable.", "r²SCAN+U can choose the wrong magnetic order, or give one to a crystal that really has none."], "caution": "Some of these results are doubtful; see the notes after them.", "values": {"electron_mass_mₑ": 5.2, "electron_masses_by_direction_mₑ": {"at 4° from the normal to the ab plane": 3.1, "at 4° from a": 4.6, "along b": 28}, "electron_density_of_states_mass_mₑ": 8.8, "effective_density_of_conduction_states_at_300_K_per_cm3": 6.6e+20, "distance_to_the_next_conduction_band_of_its_spin_eV": 0.03, "hole_mass_mₑ": 2.5, "hole_masses_by_direction_mₑ": {"along b": 2.3, "at 3° from the normal to the bc plane": 2.5, "at 3° from c": 2.8}, "hole_density_of_states_mass_mₑ": 2.4, "effective_density_of_valence_states_at_300_K_per_cm3": 9.1e+19, "distance_to_the_next_valence_band_of_its_spin_eV": 0.0}, "structure": {"cell": {"a": 4.482, "b": 4.497, "c": 9.972, "beta": 116.64}, "sites": [["Cu", "2a", 0, 0.2505, 0], ["Co", "2a", 0.3322, 0.2498, 0.3323], ["Te", "2a", 0.6652, 0.2497, 0.6666], ["O", "2a", 0.0248, 0.0517, 0.8301], ["O", "2a", 0.3016, 0.4367, 0.4981], ["O", "2a", 0.3643, 0.0587, 0.1689], ["O", "2a", 0.6264, 0.4419, 0.8304], ["O", "2a", 0.6879, 0.0583, 0.4984], ["O", "2a", 0.97, 0.442, 0.169]], "relaxed_in": "r²SCAN+U (U = 2.3 eV on Co)", "starting_structure": "a calculated one from the Alexandria database"}, "ground_state": {"method": "r²SCAN+U", "program": "dft", "energy_above_hull_meV_per_atom": 11, "magnetic_order": "antiferromagnetic"}, "notes_on_the_results": {"notes": ["The gap of these bands, 0.81 eV, is well under HSE06's, 2.01, but HSE06 can overstate the gaps of such compounds, so either may be the nearer.", "The magnetic cell is twice as large as the crystal's primitive cell. That folds the bands, so the next band can be the same one, brought from another wavevector.", "The remaining notes are on the crystal's structure and ground state.", "The crystal's structure is within 0.1 Å of space group P4_2nm.", "The crystal's relaxation began in space group P4_2nm with 18 atoms in the primitive cell, and didn't keep that symmetry.", "A non-collinear magnetic order, of which none was calculated, is likely to be lower.", "Against the structure on which the magnetic orders were first compared, the lowest one's relaxation strains the crystal by up to 1.1% and shifts atoms by up to 0.11 Å.", "The crystal has moments on Cu, which has no U, and in our tests on such compounds the gap in r²SCAN+U was typically a third of HSE06's."], "on_the_method": {"known_error": "We have no test on magnets or on bands as narrow as its electrons', whose masses depend strongly on the functional and the U, and whose real carriers often hop as small polarons."}}, "run_times": {"this_property": ["r²SCAN+U single point with band energies, 9 runs (36 atoms, 108 k-points, spin-polarised): from 47 s (bands at 1 k-point) to 4.7 min (bands at 262 k-points) on 16 vCPUs (AMD EPYC), summing to 26 min.", "BoltzTraP2, band interpolation and Boltzmann transport (36 atoms, 22 bands, 570 irreducible k-points): 12 s on 4 vCPUs (AMD EPYC).", "Together these used 6.9 vCPU-hours."]}}